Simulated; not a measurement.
{"material": "amorphous B₀.₆Ta₀.₄O₁.₉ on GaN", "family": "amorphous insulators on GaN and silicon carbide", "design": {"channel": "GaN", "host": "B", "guest": "Ta", "share": 0.4, "nitrogen": 0}, "what": "one cell of amorphous B₀.₆Ta₀.₄O₁.₉", "formula": "Ta16B24O76", "method": "Quenched from the melt with the learned potential PET-MAD, which also gave the vibrations, and relaxed with its cell in r²SCAN (our DFT code). The gap with vibrations is from one snapshot, so its difference from the gap at rest is noisy. A gap is at Γ. It passes over one filled level for every 20 anions, and up to as many empty ones that are spread over fewer than ten atoms. The optical permittivity is from r²SCAN in VASP.", "check_against_measurements": {"summary": "Barriers for holes were compared with 18 photoemission values from three groups, mostly of simple oxides on GaN. A change of insulator within one group's values was 0.63 eV off, against 1.03 eV for predicting no change, but among the metal oxides alone it was hardly better than predicting no change. Barriers for electrons failed the same check (1.6 eV off, no better than no change), and oxynitrides, the interface's own dipole and the other properties are unchecked.", "properties": {"barrier for holes": {"bar": "missed, with an error in a change of 0.63 eV, where 0.5 was allowed and predicting no change gives 1.03", "least_change_taken_as_resolved": "0.65 eV"}}, "failed": {"barrier for electrons": "an error in a change of 1.63 eV, against a bar of 0.50 and 1.60 for predicting no change"}}, "known_limit": "Against 12 measured cases on GaN and SiC, ten of this method's conduction edges were within about 0.8 eV, as often high as low. MgO's was about 3 eV too low, and that of an oxide of Al and Ti 1.5 eV too high. So a change in the barrier for electrons between insulators was no better than predicting none.", "caveats": ["By our own rule, a cell is partly crystallised if its cations' strongest Bragg peak is over half a perfect crystal's. Glassy ones have 0.15 to 0.4 of it, and some lie between.", "The hybrid's gaps of these glasses can miss those of real films by about 2 eV either way. Silica's is 9.9 eV against a measured 8.9 (Afanas'ev and Stesmans, 2000), and MgO's barriers on GaN are 2.3 eV for holes and 0.1 for electrons, against a measured 1.2 and 2.8 (Supardan and colleagues, 2019)."], "quench_ps": 14.4, "partly_crystallised": false, "density_g_cm3": 4.041, "optical_permittivity_zz": 2.534, "gap_ev": {"r2scan": 4.204, "hse06": 5.227, "dielectric_dependent_pbe0": 7.389, "dielectric_dependent_pbe0_with_vibrations": 7.349}, "cations": {"B": {"anions_around": 3.042, "median_bond_angstrom": 1.37}, "Ta": {"anions_around": 5.375, "median_bond_angstrom": 1.938}}, "largest_force_left_ev_angstrom": 0.048, "structure_from_learned_potential": {"lattice_angstrom": [[12.195, 0.0, 0.0], [0.0, 12.195, 0.0], [0.0, 0.0, 12.195]], "sites_fractional": [["O", 0.7763, 0.2729, 0.2936], ["B", 0.4974, 0.2111, 0.615], ["O", 0.25, 0.7764, 0.9091], ["O", 0.4911, 0.8477, 0.4585], ["B", 0.8791, 0.4049, 0.675], ["O", 0.7863, 0.9443, 0.012], ["Ta", 0.0311, 0.7367, 0.6247], ["O", 0.8764, 0.6909, 0.6043], ["Ta", 0.3032, 0.1864, 0.2343], ["O", 0.8416, 0.4746, 0.7555], ["O", 0.5551, 0.6836, 0.7289], ["B", 0.0674, 0.264, 0.2927], ["O", 0.6143, 0.2772, 0.8849], ["Ta", 0.4853, 0.3543, 0.4027], ["O", 0.8803, 0.3331, 0.4447], ["O", 0.7928, 0.7186, 0.0099], ["B", 0.5619, 0.5784, 0.6799], ["Ta", 0.1995, 0.8267, 0.043], ["O", 0.1146, 0.9535, 0.9913], ["Ta", 0.0774, 0.065, 0.0877], ["O", 0.0978, 0.3625, 0.2565], ["O", 0.573, 0.8001, 0.9975], ["O", 0.9598, 0.9356, 0.3932], ["O", 0.1206, 0.2948, 0.5981], ["O", 0.8108, 0.5455, 0.9323], ["Ta", 0.1977, 0.3388, 0.7091], ["O", 0.3672, 0.2456, 0.3567], ["O", 0.5229, 0.2494, 0.515], ["Ta", 0.1256, 0.5072, 0.3121], ["O", 0.075, 0.6847, 0.4914], ["O", 0.2566, 0.4949, 0.2244], ["Ta", 0.6286, 0.9211, 0.4903], ["O", 0.2946, 0.9142, 0.1287], ["O", 0.2163, 0.5484, 0.4288], ["O", 0.6394, 0.3945, 0.3782], ["O", 0.1936, 0.1572, 0.1022], ["O", 0.4493, 0.8478, 0.7487], ["B", 0.8131, 0.4585, 0.863], ["Ta", 0.4194, 0.9901, 0.684], ["O", 0.2226, 0.7028, 0.1402], ["O", 0.3845, 0.6741, 0.8141], ["B", 0.6733, 0.3055, 0.3217], ["B", 0.3448, 0.1676, 0.8181], ["O", 0.2444, 0.2125, 0.7956], ["B", 0.4615, 0.7392, 0.7672], ["B", 0.8868, 0.9233, 0.3082], ["Ta", 0.6909, 0.8198, 0.0738], ["O", 0.8464, 0.8245, 0.2747], ["O", 0.5581, 0.9939, 0.6134], ["O", 0.2653, 0.0239, 0.2864], ["O", 0.4107, 0.1425, 0.6324], ["B", 0.9398, 0.4213, 0.4813], ["O", 0.1063, 0.4508, 0.7762], ["O", 0.9226, 0.456, 0.5862], ["Ta", 0.5787, 0.0868, 0.2309], ["B", 0.3394, 0.4214, 0.2169], ["O", 0.6503, 0.9624, 0.1659], ["O", 0.3406, 0.5972, 0.5973], ["O", 0.788, 0.3581, 0.9042], ["O", 0.9788, 0.8881, 0.6244], ["B", 0.8735, 0.2831, 0.3461], ["B", 0.1106, 0.6928, 0.1553], ["O", 0.5916, 0.027, 0.3711], ["B", 0.7386, 0.7911, 0.296], ["B", 0.795, 0.6556, 0.9204], ["O", 0.5623, 0.2413, 0.7033], ["O", 0.6637, 0.5692, 0.6298], ["O", 0.6973, 0.8146, 0.3956], ["O", 0.0077, 0.1062, 0.4844], ["O", 0.4339, 0.1073, 0.1831], ["O", 0.0677, 0.9989, 0.2224], ["O", 0.2104, 0.5988, 0.8388], ["O", 0.0568, 0.7687, 0.0905], ["B", 0.5338, 0.2485, 0.8116], ["B", 0.2344, 0.9789, 0.5174], ["O", 0.7711, 0.1877, 0.8113], ["O", 0.3192, 0.3223, 0.1627], ["O", 0.7718, 0.0045, 0.5006], ["O", 0.679, 0.7453, 0.2145], ["O", 0.147, 0.1864, 0.314], ["B", 0.8425, 0.1968, 0.726], ["O", 0.3077, 0.9399, 0.5917], ["B", 0.3201, 0.9389, 0.2363], ["B", 0.118, 0.5621, 0.7871], ["O", 0.3268, 0.7576, 0.4154], ["B", 0.4085, 0.8302, 0.3882], ["O", 0.4301, 0.2338, 0.8501], ["B", 0.3949, 0.4892, 0.6096], ["O", 0.0056, 0.478, 0.4118], ["O", 0.0637, 0.6215, 0.2269], ["O", 0.3188, 0.4099, 0.655], ["O", 0.9608, 0.2314, 0.297], ["Ta", 0.7982, 0.0563, 0.1111], ["O", 0.8767, 0.2931, 0.682], ["O", 0.3622, 0.0547, 0.8161], ["Ta", 0.1044, 0.0336, 0.381], ["O", 0.0419, 0.6332, 0.7442], ["O", 0.8504, 0.0157, 0.2514], ["O", 0.2175, 0.0837, 0.4895], ["O", 0.6848, 0.157, 0.1238], ["Ta", 0.7414, 0.6981, 0.6699], ["O", 0.4014, 0.8833, 0.2887], ["O", 0.4876, 0.5003, 0.6815], ["B", 0.2804, 0.6844, 0.8492], ["O", 0.4305, 0.453, 0.5004], ["O", 0.6897, 0.8259, 0.6108], ["B", 0.7238, 0.2751, 0.8654], ["O", 0.1651, 0.9084, 0.4584], ["O", 0.9347, 0.1225, 0.0604], ["O", 0.5876, 0.2367, 0.2928], ["Ta", 0.2433, 0.6767, 0.5152], ["O", 0.7771, 0.7038, 0.8188], ["O", 0.4351, 0.4322, 0.2718], ["Ta", 0.9111, 0.012, 0.5576], ["O", 0.8806, 0.1008, 0.6793], ["O", 0.1885, 0.7554, 0.6435]]}, "structure_after_r2scan": {"lattice_angstrom": [[12.158, 0.453, -0.203], [0.453, 12.341, 0.343], [-0.203, 0.343, 11.998]], "sites_fractional": [["O", 0.7638, 0.2849, 0.2955], ["B", 0.49, 0.2069, 0.6196], ["O", 0.286, 0.7564, 0.936], ["O", 0.5056, 0.8502, 0.4627], ["B", 0.8827, 0.4237, 0.6699], ["O", 0.7895, 0.9373, 0.017], ["Ta", 0.0385, 0.7439, 0.6497], ["O", 0.8854, 0.7015, 0.6412], ["Ta", 0.2876, 0.1768, 0.2234], ["O", 0.8486, 0.488, 0.7562], ["O", 0.554, 0.6757, 0.7041], ["B", 0.0658, 0.2758, 0.3069], ["O", 0.6281, 0.2826, 0.8782], ["Ta", 0.4579, 0.3431, 0.392], ["O", 0.8644, 0.3704, 0.4329], ["O", 0.7954, 0.7055, 0.0261], ["B", 0.5662, 0.58, 0.6436], ["Ta", 0.1939, 0.8189, 0.0392], ["O", 0.1077, 0.9468, 0.9784], ["Ta", 0.0704, 0.059, 0.0731], ["O", 0.1206, 0.3635, 0.3226], ["O", 0.5778, 0.8091, 0.0077], ["O", 0.9692, 0.927, 0.3962], ["O", 0.1431, 0.3057, 0.6193], ["O", 0.8326, 0.5368, 0.9445], ["Ta", 0.2244, 0.3389, 0.7315], ["O", 0.3542, 0.2299, 0.3453], ["O", 0.5071, 0.2403, 0.5131], ["Ta", 0.1073, 0.5226, 0.3006], ["O", 0.0652, 0.6892, 0.5148], ["O", 0.2185, 0.4926, 0.1901], ["Ta", 0.635, 0.923, 0.4971], ["O", 0.2879, 0.9008, 0.1279], ["O", 0.1982, 0.597, 0.3883], ["O", 0.6066, 0.3912, 0.3702], ["O", 0.1817, 0.1468, 0.084], ["O", 0.4622, 0.8395, 0.7563], ["B", 0.8265, 0.4611, 0.8666], ["Ta", 0.4262, 0.9858, 0.6933], ["O", 0.1684, 0.7431, 0.1823], ["O", 0.3979, 0.6641, 0.8075], ["B", 0.6558, 0.3077, 0.3172], ["B", 0.3675, 0.1515, 0.8387], ["O", 0.2669, 0.2085, 0.825], ["B", 0.4692, 0.7301, 0.7593], ["B", 0.8924, 0.9247, 0.3104], ["Ta", 0.699, 0.8186, 0.0832], ["O", 0.8533, 0.8311, 0.2736], ["O", 0.5587, 0.9952, 0.6159], ["O", 0.2612, 0.0156, 0.2791], ["O", 0.407, 0.1423, 0.6472], ["B", 0.9243, 0.4525, 0.4687], ["O", 0.1356, 0.4522, 0.7987], ["O", 0.9156, 0.4793, 0.5777], ["Ta", 0.5733, 0.0911, 0.2245], ["B", 0.3014, 0.4126, 0.1955], ["O", 0.6553, 0.9666, 0.1671], ["O", 0.3022, 0.5722, 0.5933], ["O", 0.7964, 0.3616, 0.9], ["O", 0.9874, 0.8996, 0.6362], ["B", 0.862, 0.3137, 0.3394], ["B", 0.0811, 0.6928, 0.1335], ["O", 0.5901, 0.0276, 0.3684], ["B", 0.7513, 0.7963, 0.3074], ["B", 0.7952, 0.6443, 0.9369], ["O", 0.5609, 0.2383, 0.7024], ["O", 0.6744, 0.5729, 0.6089], ["O", 0.7193, 0.8213, 0.4099], ["O", 0.0001, 0.1065, 0.4593], ["O", 0.4255, 0.1041, 0.1738], ["O", 0.0639, 0.989, 0.2112], ["O", 0.239, 0.5886, 0.8678], ["O", 0.0667, 0.7303, 0.0233], ["B", 0.5473, 0.2397, 0.8147], ["B", 0.2392, 0.9705, 0.5175], ["O", 0.7872, 0.2012, 0.7998], ["O", 0.2834, 0.3146, 0.1472], ["O", 0.7735, 0.0072, 0.5104], ["O", 0.6884, 0.7489, 0.2317], ["O", 0.1291, 0.1775, 0.2951], ["B", 0.8571, 0.215, 0.7149], ["O", 0.3138, 0.9398, 0.6011], ["B", 0.3149, 0.9254, 0.2348], ["B", 0.1462, 0.5601, 0.8131], ["O", 0.3543, 0.7473, 0.4466], ["B", 0.4194, 0.8217, 0.4007], ["O", 0.4592, 0.2047, 0.8686], ["B", 0.3856, 0.4778, 0.5969], ["O", 0.9839, 0.5116, 0.3972], ["O", 0.0265, 0.6166, 0.1901], ["O", 0.3502, 0.3972, 0.6779], ["O", 0.9543, 0.274, 0.2883], ["Ta", 0.7921, 0.0538, 0.1073], ["O", 0.888, 0.313, 0.6759], ["O", 0.379, 0.0394, 0.8325], ["Ta", 0.1026, 0.0242, 0.3707], ["O", 0.0668, 0.6384, 0.7725], ["O", 0.8521, 0.0217, 0.2542], ["O", 0.2108, 0.0736, 0.4808], ["O", 0.6762, 0.1588, 0.1148], ["Ta", 0.7428, 0.6884, 0.6801], ["O", 0.3965, 0.8656, 0.2944], ["O", 0.494, 0.5088, 0.6265], ["B", 0.306, 0.6714, 0.8678], ["O", 0.3885, 0.4358, 0.4849], ["O", 0.6918, 0.824, 0.6246], ["B", 0.7365, 0.2835, 0.8571], ["O", 0.1807, 0.8969, 0.4569], ["O", 0.9226, 0.1182, 0.0492], ["O", 0.5794, 0.2348, 0.2856], ["Ta", 0.233, 0.6874, 0.513], ["O", 0.7507, 0.6894, 0.8358], ["O", 0.3976, 0.4193, 0.2542], ["Ta", 0.9157, 0.0214, 0.556], ["O", 0.8963, 0.1227, 0.6651], ["O", 0.1955, 0.7613, 0.6485]]}, "run_times": ["r²SCAN and HSE06 on the channel's crystal in our DFT code (4 atoms): 11 s on 16 vCPUs (Intel Xeon).", "melt, quench and vibrations of the glass with PET-MAD, 6 runs (116 atoms): 1,143 to 2,749 s each on 4 vCPUs (AMD EPYC, Intel Xeon).", "r²SCAN relaxation of the glass in our DFT code, 6 runs (116 atoms): 215 to 746 s each on 16 vCPUs (AMD EPYC, Intel Xeon).", "levels of the glass in our DFT code, once with HSE06 and twice with dielectric-dependent PBE0, 6 runs (116 atoms): 225 to 488 s each on 16 vCPUs (AMD EPYC, Intel Xeon).", "melt and quench of the insulator on the channel with PET-MAD, 10 runs (293 atoms): 819 to 2,374 s each on 16 vCPUs (AMD EPYC, Intel Xeon).", "r²SCAN relaxation of the stack in our DFT code, 10 runs (383 atoms): 414 to 1,333 s each on 16 vCPUs (AMD EPYC, Intel Xeon)."]}